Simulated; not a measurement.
{"material": "amorphous LaAlO₃", "defect": "Ta in place of La", "method": "These results are calculated by density functional theory, in the hybrid HSE06 unless a key names another functional. The film is modelled by 6 periodic cells, with no surface, which were chosen from 8 for a low energy and a wide gap. First the learned potential PET-MAD-S 1.6 quenched them from the melt at about 60 K/ps, with springs to keep hot anions from pairing. r²SCAN then aged each by keeping whichever of over 100 local disturbances lowered it, and r²SCAN+rVV10 relaxed it to zero stress. Plain r²SCAN then relaxed its atoms once more. Each site is a random La atom of a cell. The film only relaxes about the defect, and isn't melted or annealed with it, so an impurity that was there during growth may be bonded otherwise. Our plane-wave PAW DFT code relaxed each charge at fixed volume and spin, first in r²SCAN (500 eV) from distorted starts and from the neighbouring charges' structures, and then in HSE06 (450 eV) from the best of those, at the k-point (¼, ¼, ¼), with Γ too for the band edges. Spin–orbit coupling and zero-point motion are left out. Charged cells have Kumagai and Oba's correction, and vertical levels that of Gake et al., both in our own code, with the film's dielectric constants from perturbation theory in r²SCAN, at Γ in one to three of its cells.", "known_error": "In our tests, mostly on vacancies, H and main-group guests in oxides and nitrides, a site's thermodynamic level in HSE06 moved by 0.05 eV in VASP at the same structures (root mean square), by 0.2 in a cell four times as large, and by 0.2 with 60% more starts, which moved a mean of six sites by 0.1. Most hardly moved, and a few by 1 eV or more. Those starts moved HSE06's vertical levels by 0.4 eV, and formation energies in both HSE06 and r²SCAN by 0.2, apart from two sites in Si₃N₄. Where we compared them, HSE06's gaps of such cells lay from about 1.5 eV under measured ones (SiO₂ and AlN) to about 1 over (Nb₂O₅), so whether a level near an edge is in a real film's gap isn't settled.", "check_against_measurements": "In HSE06, eleven vertical levels in amorphous oxides were 0.9 eV from measured absorption, photoemission and detrapping energies (root mean square), which misses our bar of 0.6, though an absorption also has the attraction that these leave out. The error in a change was 1.2 eV, against 2.1 for predicting none. HSE06's thermodynamic levels in two silicate glasses failed against redox potentials in melts: under 80% of pairs were in order, and changes were worse than predicting none. A melt compensates each charge and these cells don't, and the errors follow the defect's charge, by about 1 eV for each unit.", "definitions": "A level is the Fermi level at which two relaxed charges are equal in energy, whatever barrier lies between them. A vertical level keeps the atoms of its first charge, and has no attraction between electron and hole. Each method's edges are its own highest filled and lowest empty levels of the same cell with nothing added. They can be tail states, and they and the film's own traps can lie on the miscoordinated atoms that a fast quench leaves. U is the level at which a charge gains an electron less that at which it loses one. It is given only at sites where every carrier is on or beside the defect, and the spin on the Ta changes in both steps with no bond between anions made or broken, so its mean needn't be the difference of the mean levels. A carrier counts as spread if under about half of it lies in a sphere of 15 atoms' volume. So small a cell can't hold a shallow, hydrogen-like state. A state with no unpaired electron is spin-restricted. Each method has its own state of each charge, which is the lowest that it found, except that one with a spread carrier has to be 0.7 eV lower to count, and one with a carrier trapped elsewhere 0.5 eV. Charges that weren't tried can be lower, as the film itself can trap further carriers. A bond is any contact within 0.45 Å of the covalent radii's sum that no third atom bridges at over 80°. Formation energies have the Fermi level at the method's own valence edge, and exchange atoms with bcc Ta and double hcp La. They leave out what the glass itself gained, where undoing the defect shows a gain. If the Ta held all the change, its formal valence would be the charge plus 3. An atom's spin or share is that in its Voronoi cell.", "charges_tried": ["+2", "+1", "0", "−1"], "site": "4 of 6", "place_angstrom": [1.05, 3.59, 0.58], "bonds_of_the_La_that_was_there_in_r2scan": "O at 2.23, O at 2.42, O at 2.45, O at 2.50, O at 2.51, O at 2.57, O at 2.85 Å", "the_host_cells_atoms_by_number_of_bonds_in_r2scan": {"Al": {"4": 18, "5": 3}, "La": {"5": 1, "6": 6, "7": 10, "8": 4}, "O": {"3": 24, "4": 37, "5": 2}}, "structure_before_relaxing_made_from_the_r2scan_host": {"lattice_angstrom": [[11.902, 0.351, 0.035], [0.346, 11.219, -0.423], [0.026, -0.409, 11.36]], "positions_angstrom": {"Al1": [9.3, 8.89, 8.03], "Al2": [11.75, 7.16, 7.25], "Al3": [11.86, 4.49, 6.2], "Al4": [4.35, 1.67, 6.8], "Al5": [8.43, 8.56, 0.82], "Al6": [2.98, 4.96, 9.39], "Al7": [7.0, 9.37, 9.69], "Al8": [3.85, 4.18, 2.3], "Al9": [6.9, 2.57, 5.66], "Al10": [3.5, 7.81, 3.26], "Al11": [11.81, 8.93, 9.89], "Al12": [4.44, 10.61, 8.64], "Al13": [4.52, 2.49, 10.44], "Al14": [7.47, 3.2, 0.11], "Al15": [6.92, 3.77, 2.6], "Al16": [9.24, 3.97, 4.76], "Al17": [11.14, 1.96, 3.05], "Al18": [2.06, 10.48, 10.51], "Al19": [3.44, 1.39, 0.8], "Al20": [4.9, 1.44, 3.65], "Al21": [9.99, 2.93, 9.36], "La22": [5.13, 9.78, 1.43], "La23": [1.77, 1.89, 4.65], "La24": [2.36, 7.33, 0.39], "La25": [8.06, 5.72, 7.54], "La26": [3.8, 4.68, 5.91], "La27": [9.76, 8.42, 4.97], "La28": [6.03, 10.13, 5.41], "La29": [9.62, 0.05, 11.1], "La30": [11.67, 9.86, 2.2], "La31": [1.97, 9.15, 6.77], "La32": [8.18, 0.57, 3.15], "La33": [9.5, 5.98, 2.02], "La34": [11.05, 5.88, 10.09], "La35": [6.25, 5.96, 11.46], "La36": [5.01, 7.25, 8.21], "La37": [10.38, 0.74, 6.16], "La38": [7.34, 1.38, 8.5], "La39": [1.22, 1.65, 8.37], "La40": [0.93, 6.02, 3.69], "La41": [6.2, 6.78, 4.0], "O42": [6.67, 6.02, 9.24], "O43": [5.27, 9.36, 9.53], "O44": [6.36, 11.12, 3.05], "O45": [8.87, 2.27, 10.58], "O46": [7.46, 8.31, 5.11], "O47": [4.96, 0.54, 7.99], "O48": [7.23, 2.28, 1.58], "O49": [0.37, 2.91, 2.79], "O50": [3.19, 5.73, 7.82], "O51": [6.2, 2.88, 10.28], "O52": [7.64, 4.69, 0.99], "O53": [12.26, 10.57, 10.26], "O54": [4.11, 6.01, 10.33], "O55": [9.74, 10.0, 6.77], "O56": [2.66, 10.66, 8.82], "O57": [8.08, 4.72, 3.63], "O58": [3.86, 3.14, 0.79], "O59": [9.28, 10.05, 1.13], "O60": [11.23, 5.34, 0.81], "O61": [9.39, 4.5, 8.97], "O62": [1.52, 5.15, 10.35], "O63": [2.8, 2.41, 6.84], "O64": [12.05, 8.43, -0.02], "O65": [2.43, 5.17, 1.93], "O66": [9.97, 7.36, 7.38], "O67": [11.64, 3.03, 9.91], "O68": [3.3, 3.22, 9.47], "O69": [9.7, 1.56, 8.29], "O70": [3.51, 6.43, 4.32], "O71": [8.2, 3.64, 6.13], "O72": [6.38, 2.58, 3.97], "O73": [10.9, 7.7, 3.02], "O74": [7.8, 10.93, 9.62], "O75": [3.91, 0.74, 2.31], "O76": [11.94, 5.48, 7.62], "O77": [9.17, 7.18, 0.04], "O78": [2.93, 9.75, 0.13], "O79": [1.45, 4.36, 5.23], "O80": [5.48, 4.82, 2.44], "O81": [4.25, 0.88, 5.23], "O82": [11.83, 2.78, 6.47], "O83": [4.68, 8.94, 3.89], "O84": [0.63, 7.84, 8.44], "O85": [10.08, 10.42, 3.91], "O86": [5.85, 6.05, 6.28], "O87": [10.1, 9.11, 9.56], "O88": [4.31, 0.71, 10.6], "O89": [1.86, 8.15, 2.77], "O90": [4.45, 7.54, 1.73], "O91": [7.6, 8.51, 8.27], "O92": [3.75, 3.02, 3.64], "O93": [6.97, 8.97, -0.08], "O94": [0.71, -0.14, 6.87], "O95": [4.27, 9.36, 7.08], "O96": [5.56, 2.94, 6.74], "O97": [7.63, 7.64, 2.16], "O98": [1.78, 1.26, 0.33], "O99": [10.35, 1.06, 1.81], "O100": [12.06, 0.73, 3.94], "O101": [12.3, 7.82, 5.73], "O102": [7.41, 0.93, 6.06], "O103": [10.54, 5.09, 5.1], "O104": [9.74, 2.4, 4.11], "Ta105": [1.05, 3.59, 0.58]}}, "gap_in_hse06_ev": 5.37, "gap_in_r2scan_ev": 4.31, "levels": [{"charges": "+2/+1", "above_valence_edge_in_hse06_ev": 4.02, "below_conduction_edge_in_hse06_ev": 1.35, "above_valence_edge_in_r2scan_ev": 3.27}, {"charges": "+1/0", "above_valence_edge_in_hse06_ev": 4.15, "below_conduction_edge_in_hse06_ev": 1.22, "above_valence_edge_in_r2scan_ev": 3.46}, {"charges": "0/−1", "above_valence_edge_in_hse06_ev": 4.59, "below_conduction_edge_in_hse06_ev": 0.78, "above_valence_edge_in_r2scan_ev": 3.78}], "vertical_levels": [{"from_charge": "+1", "to_charge": "+2", "above_valence_edge_in_hse06_ev": 2.47, "below_conduction_edge_in_hse06_ev": 2.9}, {"from_charge": "0", "to_charge": "+1", "above_valence_edge_in_hse06_ev": 2.43, "below_conduction_edge_in_hse06_ev": 2.95}, {"from_charge": "−1", "to_charge": "0", "above_valence_edge_in_hse06_ev": 3.22, "below_conduction_edge_in_hse06_ev": 2.15}], "u_by_charge_in_hse06_ev": {"+1": 0.13, "0": 0.44}, "states_in_hse06": [{"charge": "+2", "unpaired_electrons": 0, "lowest_of_the_charges_tried_at_fermi_levels": "below 4.02 eV", "formation_energy_in_r2scan_ev": -2.36, "correction_included_in_hse06_ev": 0.29, "bonds_of_the_added_Ta": "O at 1.90, O at 1.92, O at 1.96, O at 2.05, O at 2.07, O at 2.19 Å", "unpaired_electrons_tried_in_either_method": [0], "starts": {"HSE06": 1, "r²SCAN": 9}, "largest_force_ev_per_angstrom": 0.038, "relaxed_positions_of_atoms_that_moved_over_0.15_angstrom": {"Al2": [11.79, 7.34, 6.97], "Al4": [4.32, 2.17, 7.78], "Al5": [8.46, 8.39, 0.85], "Al6": [3.25, 4.67, 9.52], "Al7": [7.03, 9.14, 9.7], "Al8": [3.83, 4.39, 2.49], "Al9": [6.75, 2.62, 5.72], "Al10": [3.37, 7.76, 3.13], "Al11": [12.04, 9.12, 9.47], "Al13": [4.89, 2.23, 10.68], "Al14": [7.65, 3.03, 0.16], "Al17": [10.99, 2.0, 2.92], "Al18": [2.07, 10.86, 10.52], "Al19": [3.29, 1.84, 1.05], "Al20": [4.76, 1.51, 3.7], "Al21": [10.05, 2.92, 9.55], "La22": [5.02, 10.24, 0.93], "La23": [1.9, 1.79, 4.87], "La24": [2.46, 7.62, 0.23], "La25": [8.09, 5.63, 7.7], "La27": [9.46, 8.48, 4.87], "La28": [5.68, 10.31, 5.37], "La29": [9.63, -0.19, 11.2], "La30": [11.53, 9.87, 2.32], "La31": [2.14, 9.17, 6.17], "La32": [8.02, 0.56, 3.28], "La33": [9.53, 5.78, 1.91], "La34": [11.2, 5.96, 9.98], "La37": [10.46, 0.86, 6.1], "La38": [7.64, 0.95, 8.37], "La39": [1.0, 1.59, 8.39], "La40": [0.75, 5.94, 3.5], "O42": [6.57, 5.87, 9.23], "O44": [6.15, 11.19, 2.89], "O45": [9.11, 2.08, 10.76], "O46": [7.22, 8.64, 4.78], "O47": [5.03, 0.61, 8.23], "O48": [7.33, 2.24, 1.68], "O49": [-0.36, 3.04, 1.97], "O50": [3.31, 5.46, 7.95], "O51": [6.53, 2.41, 10.24], "O53": [12.32, 10.73, 10.13], "O55": [9.31, 10.29, 6.88], "O56": [2.76, 11.04, 8.9], "O58": [4.23, 3.33, 0.87], "O59": [9.26, 9.88, 1.24], "O60": [11.7, 5.71, 0.87], "O61": [9.47, 4.5, 9.1], "O62": [1.76, 4.45, 10.44], "O63": [2.73, 2.43, 7.11], "O64": [12.37, 8.33, -0.68], "O65": [2.11, 4.35, 1.83], "O66": [10.0, 7.56, 7.07], "O67": [11.63, 3.22, 10.29], "O68": [4.01, 3.03, 9.37], "O69": [10.08, 1.64, 8.36], "O70": [3.43, 6.0, 3.55], "O73": [10.69, 7.67, 3.02], "O74": [7.93, 10.62, 9.62], "O75": [3.55, 0.92, 2.46], "O76": [11.91, 5.68, 7.52], "O77": [9.36, 7.12, 0.01], "O78": [2.78, 9.99, 0.1], "O81": [4.04, 0.84, 5.19], "O83": [3.95, 8.66, 4.49], "O84": [0.77, 8.18, 7.92], "O86": [5.65, 6.15, 6.15], "O87": [10.3, 9.07, 9.38], "O88": [4.31, 0.62, 11.14], "O89": [1.73, 7.97, 2.52], "O90": [4.48, 7.96, 1.75], "O91": [7.66, 8.24, 8.31], "O92": [3.77, 3.15, 3.78], "O93": [7.0, 8.78, -0.08], "O94": [0.79, -0.06, 6.65], "O96": [5.45, 3.07, 6.8], "O97": [7.73, 7.35, 2.11], "O98": [1.67, 1.78, 0.31], "O99": [10.24, 0.79, 1.95], "O100": [12.09, 1.01, 3.86], "O101": [12.45, 7.78, 5.41], "O102": [7.27, 0.96, 5.99], "Ta105": [0.79, 3.77, 0.56]}}, {"charge": "+1", "unpaired_electrons": 1, "carriers": "on or beside the defect", "lowest_of_the_charges_tried_at_fermi_levels": "above 4.02 eV and below 4.15 eV", "formation_energy_in_r2scan_ev": 0.9, "correction_included_in_hse06_ev": 0.06, "bonds_of_the_added_Ta": "O at 1.94, O at 1.97, O at 2.09, O at 2.10, O at 2.19, O at 2.31 Å", "atoms_with_most_spin": [{"atom": "Ta105", "spin": 0.65}], "unpaired_electrons_tried_in_either_method": [1], "starts": {"HSE06": 1, "r²SCAN": 12}, "largest_force_ev_per_angstrom": 0.05, "relaxed_positions_of_atoms_that_moved_over_0.15_angstrom": {"Al2": [11.73, 7.3, 7.0], "Al4": [4.34, 2.18, 7.71], "Al5": [8.5, 8.37, 0.91], "Al6": [3.33, 4.69, 9.49], "Al7": [7.05, 9.12, 9.76], "Al9": [6.74, 2.6, 5.7], "Al10": [3.29, 8.03, 3.38], "Al11": [11.99, 8.94, 9.6], "Al13": [4.94, 2.16, 10.54], "Al14": [7.69, 3.0, 0.19], "Al18": [2.03, 10.65, 10.48], "Al19": [3.25, 1.67, 0.84], "Al20": [4.76, 1.51, 3.6], "Al21": [10.07, 2.88, 9.61], "La22": [4.96, 10.07, 0.98], "La23": [1.92, 1.8, 4.9], "La24": [2.39, 7.19, 0.45], "La25": [8.13, 5.56, 7.65], "La27": [9.38, 8.51, 4.88], "La28": [5.59, 10.37, 5.38], "La29": [9.65, -0.24, 11.23], "La30": [11.58, 9.87, 2.4], "La31": [2.14, 9.21, 6.45], "La32": [8.02, 0.54, 3.29], "La33": [9.62, 5.8, 1.99], "La34": [11.22, 5.84, 10.05], "La35": [6.38, 5.87, 11.46], "La37": [10.49, 0.87, 6.12], "La38": [7.67, 0.89, 8.34], "La39": [1.02, 1.55, 8.47], "La41": [6.11, 6.83, 3.89], "O42": [6.63, 5.79, 9.22], "O43": [5.32, 9.3, 9.7], "O44": [6.15, 11.2, 2.88], "O45": [9.2, 2.06, 10.88], "O46": [7.12, 8.68, 4.75], "O47": [5.03, 0.62, 8.22], "O48": [7.3, 2.21, 1.69], "O49": [-0.03, 2.95, 2.08], "O50": [3.39, 5.49, 7.93], "O51": [6.6, 2.38, 10.24], "O54": [4.18, 5.91, 10.5], "O55": [9.3, 10.24, 6.95], "O58": [4.2, 3.18, 0.72], "O59": [9.28, 9.87, 1.28], "O60": [11.8, 5.72, 0.98], "O61": [9.45, 4.44, 9.14], "O62": [1.84, 4.45, 10.41], "O63": [2.71, 2.36, 7.14], "O64": [12.4, 8.18, -0.55], "O65": [2.33, 4.94, 1.77], "O66": [9.93, 7.52, 7.07], "O67": [11.67, 3.24, 10.3], "O68": [4.08, 3.05, 9.3], "O69": [10.06, 1.59, 8.42], "O70": [3.46, 6.45, 4.18], "O73": [10.68, 7.68, 3.08], "O74": [7.94, 10.61, 9.65], "O75": [3.62, 0.88, 2.31], "O76": [11.85, 5.64, 7.54], "O77": [9.36, 7.06, 0.07], "O78": [2.8, 9.88, 0.12], "O81": [4.1, 1.01, 5.16], "O83": [3.62, 9.26, 4.54], "O84": [0.71, 8.04, 8.05], "O85": [10.12, 10.47, 4.06], "O87": [10.25, 8.93, 9.46], "O88": [4.29, 0.53, 10.88], "O89": [1.69, 8.03, 2.62], "O90": [4.47, 7.99, 2.03], "O91": [7.63, 8.22, 8.36], "O93": [7.04, 8.72, -0.03], "O95": [4.36, 9.36, 7.28], "O96": [5.47, 3.1, 6.77], "O97": [7.78, 7.33, 2.18], "O98": [1.66, 1.59, 0.1], "O99": [10.32, 0.78, 1.95], "O100": [12.09, 0.95, 3.95], "O101": [12.4, 7.84, 5.49], "O102": [7.29, 0.95, 5.96], "Ta105": [0.93, 3.74, 0.58]}}, {"charge": "0", "unpaired_electrons": 0, "carriers": "on or beside the defect", "lowest_of_the_charges_tried_at_fermi_levels": "above 4.15 eV and below 4.59 eV", "formation_energy_in_r2scan_ev": 4.37, "bonds_of_the_added_Ta": "O at 1.86, O at 1.92, O at 2.02, O at 2.09 Å", "other_minima": [{"uncorrected_energy_over_this_in_hse06_ev": 0.22, "unpaired_electrons": 0}, {"uncorrected_energy_over_this_in_hse06_ev": 0.78, "unpaired_electrons": 2}], "unpaired_electrons_tried_in_either_method": [0, 2], "starts": {"HSE06": 3, "r²SCAN": 22}, "largest_force_ev_per_angstrom": 0.027, "relaxed_positions_of_atoms_that_moved_over_0.15_angstrom": {"Al4": [4.35, 1.82, 6.89], "Al5": [8.43, 8.35, 0.89], "Al6": [3.17, 5.01, 9.43], "Al7": [7.01, 9.24, 9.8], "Al10": [3.26, 8.19, 3.55], "Al14": [7.51, 2.97, 0.08], "Al17": [11.06, 1.76, 3.12], "Al19": [3.19, 1.7, 0.83], "Al20": [4.79, 1.54, 3.6], "La22": [4.97, 10.06, 1.02], "La25": [8.18, 5.53, 7.58], "La27": [9.44, 8.45, 4.95], "La28": [5.61, 10.21, 5.37], "La29": [9.56, -0.13, 11.3], "La30": [11.56, 9.71, 2.29], "La31": [2.11, 9.14, 6.64], "La32": [8.01, 0.44, 3.32], "La33": [9.56, 5.78, 2.01], "La34": [11.31, 5.84, 10.1], "La35": [6.42, 5.79, 11.37], "La36": [5.18, 7.24, 8.19], "La37": [10.54, 0.7, 6.18], "La38": [7.57, 0.98, 8.36], "La41": [6.08, 6.79, 3.87], "O42": [6.75, 5.79, 9.18], "O43": [5.29, 9.47, 9.77], "O44": [6.1, 11.16, 2.94], "O45": [8.9, 2.02, 10.54], "O46": [7.17, 8.62, 4.76], "O48": [7.29, 2.12, 1.6], "O49": [0.31, 2.66, 2.59], "O50": [3.38, 5.79, 7.86], "O51": [6.29, 2.64, 10.22], "O52": [7.71, 4.49, 0.92], "O54": [4.26, 6.07, 10.44], "O55": [9.34, 10.2, 6.95], "O58": [3.98, 3.28, 0.75], "O59": [9.12, 9.88, 1.28], "O60": [11.61, 5.16, 0.93], "O61": [9.54, 4.49, 9.12], "O62": [1.66, 5.35, 10.21], "O65": [2.63, 5.5, 2.06], "O66": [9.89, 7.47, 7.22], "O67": [11.65, 2.96, 10.15], "O68": [3.51, 3.29, 9.37], "O69": [9.81, 1.69, 8.19], "O70": [3.5, 6.71, 4.5], "O73": [10.72, 7.59, 3.1], "O74": [7.84, 10.76, 9.73], "O75": [3.64, 0.92, 2.3], "O77": [9.33, 7.05, 0.11], "O78": [2.81, 9.84, 0.13], "O81": [4.21, 1.08, 5.25], "O83": [3.48, 9.49, 4.67], "O85": [10.05, 10.37, 4.05], "O86": [5.96, 6.14, 6.2], "O88": [4.12, 0.74, 10.73], "O89": [1.68, 8.15, 2.75], "O90": [4.52, 8.16, 2.28], "O91": [7.54, 8.37, 8.37], "O93": [6.97, 8.7, -0.07], "O95": [4.36, 9.35, 7.34], "O96": [5.5, 3.1, 6.68], "O97": [7.7, 7.3, 2.15], "O98": [1.52, 1.42, 0.3], "O99": [10.31, 0.68, 2.02], "O100": [12.07, 0.72, 4.1], "O102": [7.21, 0.91, 5.96], "Ta105": [0.26, 3.04, 0.71]}}, {"charge": "−1", "unpaired_electrons": 1, "carriers": "on or beside the defect", "lowest_of_the_charges_tried_at_fermi_levels": "above 4.59 eV", "formation_energy_in_r2scan_ev": 8.15, "correction_included_in_hse06_ev": 0.13, "bonds_of_the_added_Ta": "O at 1.89, O at 1.91, O at 2.11, O at 2.12, Al at 2.78 Å", "atoms_with_most_spin": [{"atom": "Ta105", "spin": 0.59}], "other_minima": [{"uncorrected_energy_over_this_in_hse06_ev": 0.31, "unpaired_electrons": 1}, {"uncorrected_energy_over_this_in_hse06_ev": 0.83, "unpaired_electrons": 3, "carriers": "some trapped elsewhere in the film"}], "unpaired_electrons_tried_in_either_method": [1, 3], "starts": {"HSE06": 3, "r²SCAN": 19}, "largest_force_ev_per_angstrom": 0.046, "relaxed_positions_of_atoms_that_moved_over_0.15_angstrom": {"Al4": [4.34, 1.84, 6.94], "Al5": [8.41, 8.35, 0.84], "Al6": [3.21, 4.84, 9.5], "Al7": [7.02, 9.2, 9.75], "Al8": [3.84, 4.34, 2.28], "Al10": [3.24, 8.29, 3.49], "Al12": [4.43, 10.43, 8.49], "Al13": [4.55, 2.26, 10.61], "Al14": [7.48, 2.94, 0.11], "Al17": [10.9, 1.99, 2.87], "Al18": [2.08, 10.61, 10.42], "Al19": [2.95, 1.87, 1.13], "Al20": [4.82, 1.6, 3.65], "La22": [4.93, 10.28, 0.92], "La25": [8.23, 5.57, 7.59], "La27": [9.49, 8.5, 4.96], "La28": [5.59, 10.24, 5.24], "La29": [9.63, -0.14, 11.22], "La30": [11.52, 9.76, 2.23], "La31": [2.06, 9.16, 6.49], "La32": [8.01, 0.47, 3.3], "La33": [9.55, 5.81, 2.03], "La34": [11.34, 5.77, 10.13], "La35": [6.42, 5.8, 11.39], "La36": [5.15, 7.12, 8.17], "La37": [10.52, 0.84, 6.12], "La38": [7.54, 0.97, 8.36], "La41": [6.06, 6.86, 3.83], "O42": [6.74, 5.75, 9.17], "O44": [6.09, 11.22, 2.93], "O45": [8.91, 2.04, 10.61], "O46": [7.21, 8.67, 4.71], "O48": [7.23, 2.14, 1.65], "O49": [1.68, 2.88, 2.09], "O50": [3.43, 5.58, 7.91], "O51": [6.25, 2.45, 10.27], "O52": [7.69, 4.48, 0.92], "O54": [4.27, 5.97, 10.46], "O55": [9.33, 10.19, 6.92], "O58": [4.0, 3.32, 0.84], "O59": [9.16, 9.85, 1.23], "O60": [11.51, 5.15, 0.94], "O61": [9.53, 4.48, 9.09], "O62": [1.69, 5.22, 10.26], "O64": [12.14, 8.33, -0.11], "O65": [2.68, 5.62, 2.09], "O66": [9.93, 7.48, 7.2], "O67": [11.61, 2.99, 10.18], "O68": [3.5, 3.09, 9.49], "O70": [3.41, 6.84, 4.54], "O73": [10.73, 7.64, 3.07], "O74": [7.9, 10.69, 9.68], "O75": [3.53, 0.96, 2.52], "O77": [9.3, 7.03, 0.08], "O81": [4.26, 1.13, 5.29], "O83": [3.4, 9.63, 4.58], "O86": [5.9, 6.14, 6.17], "O88": [4.08, 0.64, 11.17], "O89": [1.66, 8.24, 2.7], "O90": [4.53, 8.27, 2.28], "O91": [7.6, 8.3, 8.35], "O92": [3.85, 3.28, 3.73], "O93": [6.95, 8.72, -0.1], "O95": [4.35, 9.21, 7.17], "O96": [5.53, 3.08, 6.76], "O97": [7.66, 7.32, 2.1], "O98": [1.52, 1.47, 0.07], "O99": [10.11, 0.7, 2.01], "O100": [12.01, 1.05, 3.89], "O102": [7.25, 0.93, 5.97], "O104": [9.6, 2.33, 4.11], "Ta105": [0.3, 3.02, 0.81]}}]}